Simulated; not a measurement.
{"formula": "Hg2SnSe4", "space_group": "I-4", "property": "effective masses", "method": {"name": "r²SCAN+rVV10 without spin–orbit coupling or phonons, as the bare bands' conductivity masses, averaged over each edge's carriers at 300 K", "program": "The DFT code and BoltzTraP2 26.3.1", "known_error": "In our tests against HSE06 with spin–orbit coupling, r²SCAN's mean masses were 8% off for the electrons of 12 semiconductors and 13% off for the holes of nine, which were mostly too light."}, "notes": ["A carrier's mass is the harmonic mean over directions.", "The distance to the next band is the least at one k-point, among the states within 0.1 eV of the edge.", "Spin–orbit coupling on its heavy atoms can change the masses markedly.", "Spin–orbit coupling splits a degenerate valence top, and can make the holes' density-of-states mass lighter.", "The remaining notes are on the crystal's structure and ground state.", "Without spin–orbit coupling, a narrow gap in r²SCAN+rVV10 of a compound of Sb, Te, Hg or Tl can be too wide as well as too narrow.", "With spin–orbit coupling a gap in r²SCAN+rVV10 is usually too narrow, so it needn't be nearer the real one than the gap without."], "values": {"electron_mass_mₑ": 0.088, "electron_masses_by_direction_mₑ": {"in the ab plane": 0.082, "along c": 0.1}, "electron_density_of_states_mass_mₑ": 0.08, "effective_density_of_conduction_states_at_300_K_per_cm3": 5.7e+17, "conduction_bottom_at": "Γ", "distance_to_the_next_conduction_band_eV": 1.83, "hole_mass_mₑ": 0.61, "hole_masses_by_direction_mₑ": {"in the ab plane": 0.59, "along c": 0.65}, "hole_density_of_states_mass_mₑ": 1.3, "effective_density_of_valence_states_at_300_K_per_cm3": 3.9e+19, "valence_top_at": "Γ", "distance_to_the_next_valence_band_eV": 0.0}, "structure": {"cell": {"a": 5.821, "c": 11.62}, "sites": [["Hg", "2a", 0, 0, 0], ["Hg", "2c", 0, 0.5, 0.25], ["Sn", "2b", 0, 0, 0.5], ["Se", "8g", 0.2069, 0.2734, 0.637]], "relaxed_in": "r²SCAN+rVV10", "starting_structure": "a measured one from the Crystallography Open Database"}, "ground_state": {"method": "r²SCAN+rVV10", "program": "dft", "energy_above_hull_meV_per_atom": 12, "magnetic_order": "none"}, "notes_on_the_results": {"notes": ["Two bands meet at the valence top."]}, "run_times": {"this_property": ["r²SCAN+rVV10 single point with band energies (7 atoms, 128 k-points, bands at 39 k-points): 13 s on 4 vCPUs (AMD EPYC).", "r²SCAN+rVV10 single point with band energies, 5 runs (7 atoms, 128 k-points): from 14 s (bands at 185 k-points) to 18 s (bands at 320 k-points) on 16 vCPUs (AMD EPYC), summing to 82 s.", "BoltzTraP2, band interpolation and Boltzmann transport (7 atoms, 4 bands, 724 irreducible k-points): 24 s on 4 vCPUs (AMD EPYC).", "Together these used 24 vCPU-minutes."]}}